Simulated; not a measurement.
{"formula": "La10Ga5Br4", "space_group": "I4/mcm", "property": "Bader charges", "method": {"name": "r²SCAN+rVV10, with Bader's analysis of the density", "program": "our DFT code", "known_error": "In our tests on over 100 crystals, our DFT code's and VASP's mean charges of an element differed by 0.01 e in the median, and by about 0.3 e at most, in perchlorates, where our DFT code's match a calculation with all the electrons."}, "notes": ["Sites are numbered by element in the order of the structure's list, and are given only where an element's atoms differ by 0.05 e or more.", "A Bader charge is not an oxidation state: in a salt it's usually smaller, and in an alloy it also counts how the atoms share the space.", "Our own script averages the atoms' charges, and gives any maximum of the density on a bond between two like atoms of a non-metal or metalloid to those atoms.", "Electrons between the atoms, as in an electride, count as an atom's unless the density has a maximum there."], "caution": "The crystal's structure or ground state is in some doubt; see the notes after the results.", "values": {"mean_charges_e": {"La": 1.14, "Ga": -1.64, "Br": -0.8}, "charges_of_unlike_sites_e": {"La1": 0.99, "La2": 0.92, "La3": 1.44, "Ga1": -1.93, "Ga2": -1.57}, "mean_basin_volumes_Å3": {"La": 26.6, "Ga": 31.1, "Br": 30.3}}, "structure": {"cell": {"a": 8.185, "c": 32.384}, "sites": [["La", "8f", 0, 0, 0.1545], ["La", "16l", 0.1676, 0.6676, 0.2028], ["La", "16l", 0.1703, 0.6703, 0.0734], ["Ga", "4a", 0, 0, 0.25], ["Ga", "16l", 0.1218, 0.6218, 0.3652], ["Br", "8f", 0, 0, 0.056], ["Br", "8h", 0.3568, 0.8568, 0]], "relaxed_in": "r²SCAN+rVV10", "starting_structure": "a measured one from the Crystallography Open Database"}, "ground_state": {"method": "r²SCAN+rVV10", "program": "our DFT code", "energy_above_hull_meV_per_atom": 0, "magnetic_order": "ferromagnetic", "kind_of_order_is_decided_in_this_method": false}, "notes_on_the_results": {"notes": ["The remaining notes are on the crystal's structure and ground state.", "The magnetic order is undecided, since a rougher run with opposed spins, which are slight within the atomic spheres, ended near or below parallel spins and wasn't followed up. DFT often gives a metal weak moments that the real one lacks, so this one's may not be real."]}, "run_times": {"this_property": ["Our DFT code, r²SCAN+rVV10 single point with Bader charges, 2 runs (38 atoms, 100 k-points, spin-polarised): 3.1 to 5.7 min each on 16 vCPUs (AMD EPYC)."]}}